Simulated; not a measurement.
{"formula": "Tl2PbRuF8", "space_group": "P2/m", "property": "magnetic ordering temperature, exchange couplings and magnons", "method": {"name": "r²SCAN fit to collinear orders' energies, with a classical Monte Carlo", "program": "The DFT code and UppASD 6.0.2", "known_error": "On insulators in our tests, it came within a quarter of the measured ordering temperature for 8 of 17, and was mostly too high."}, "notes": ["The couplings are from the energies of collinear orders, with the relaxed crystal held. 14 runs were made, in cells of up to 24 atoms. The k-meshes have 42 to 48 points.", "The magnons are from linear spin-wave theory without anisotropy.", "The Curie–Weiss temperature is much rougher than an ordering temperature, and can have the wrong sign where couplings compete.", "A coupling's neighbours are the number of such pairs that an atom of its first site has, on average.", "With the same couplings, quantum spins S would have mean-field and Curie–Weiss temperatures (S + 1)/S times as large as these classical ones.", "The values leave out spin–orbit coupling.", "The remaining notes are on the crystal's structure and ground state.", "The magnetic orders were compared without spin–orbit coupling, which is strong on Ru, and can change which is lowest.", "r²SCAN can choose the wrong magnetic order, or give one to a crystal that really has none."], "caution": "The crystal's structure or ground state is in some doubt; see the notes after the results.", "values": {"neel_temperature_K": 6.8, "mean_field_temperature_K": 12, "curie_weiss_temperature_K": -12, "model_keeps_the_order": true, "magnon_bandwidth_meV": 3.3, "fastest_magnon_speed_km_per_s": 2.8, "slowest_magnon_speed_km_per_s": 0.6, "mean_spins_with_what_they_induce_μB": {"Ru": 2.0}, "chief_couplings": [{"pair": "Ru–Ru", "distance_Å": 4.4, "neighbours": 2, "spins": "opposed", "J_meV": -0.61}, {"pair": "Ru–Ru", "distance_Å": 6.4, "neighbours": 2, "spins": "parallel", "J_meV": -0.05}, {"pair": "Ru–Ru", "distance_Å": 7.41, "neighbours": 2, "spins": "opposed", "J_meV": -0.96}, {"pair": "Ru–Ru", "distance_Å": 7.6, "neighbours": 2, "spins": "parallel", "J_meV": 0.04}]}, "structure": {"cell": {"a": 4.4, "b": 7.603, "c": 6.395, "beta": 95.5}, "sites": [["Tl", "2i", 0, 0.2579, 0], ["Pb", "1g", 0.5, 0, 0.5], ["Ru", "1h", 0.5, 0.5, 0.5], ["F", "2m", 0.0147, 0, 0.2713], ["F", "2n", 0.1288, 0.5, 0.3313], ["F", "4o", 0.3996, 0.3037, 0.6819]], "relaxed_in": "r²SCAN", "starting_structure": "a calculated one from the Alexandria database"}, "ground_state": {"method": "r²SCAN", "program": "dft", "energy_above_hull_meV_per_atom": 82, "magnetic_order": "antiferromagnetic"}, "notes_on_the_results": {"notes": ["They are fitted to E = −Σ J e·e over pairs of unit vectors, so a positive J favours parallel spins. There are 5 couplings, out to 8.8 Å, which take in those of longer bonds. Of the couplings, 1 is too small to tell from none, and taken as none. The fit has no separate term for one bond within that reach, at 8.10 Å, so its coupling is either missing or taken in by others. The fit misses the energies by 0.01 meV per spin, where those energies span 3.2 meV per spin.", "All of one atom's couplings add up to: Ru +3.12 meV. In such a sum each counts as positive where it favours this order. In the model, parallel spins lie 3.1 meV per spin above this order, with the structure held.", "In the model this order is stable against every small turn, so no spiral, canting or other order lies lower.", "The remaining notes are on the crystal's structure and ground state.", "The crystal's relaxation moved far from the starting structure.", "Without a U, the gap in r²SCAN of a compound with moments on an open d shell can be several times too narrow."]}, "run_times": {"this_property": ["r²SCAN single point, 14 runs (24 atoms, spin-polarised): from 12 s to 43 s (both of those: 48 k-points) on 16 vCPUs (Intel Xeon), summing to 5.2 min.", "UppASD, classical Heisenberg Monte Carlo temperature scan with the model's ground state and spin waves (2 spins and 8 couplings per cell, supercells of some thousands of spins): 21 s on 16 vCPUs (AMD EPYC).", "Together these used 89 vCPU-minutes."]}}